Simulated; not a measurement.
{"material": "amorphous Si₅₂B₂₉P₁₉ oxide", "nominal_atomic_percent": {"B": 9.83, "O": 66.1, "P": 6.44, "Si": 17.63}, "how_its_cells_were_made": "The learned potential PET-MAD-S 1.6 cooled 6 melts of about 99 atoms (starting temperature 4300 to 4500 K) at 120 K/ps, with its pressure corrected to DFT's, to 45% of their starting temperature, and then to 300 K in a few ps. VASP, in r²SCAN+rVV10 without spin, then relaxed each glass's atoms and volume at 0 K. Springs kept the hot anions from pairing. So fast a quench leaves more disorder than a real glass has, and the composition may really crystallise or unmix.", "cell": "Number 2 of 6. One cell's values scatter about the glass's.", "atoms_in_the_cell": {"B": 9, "O": 65, "P": 7, "Si": 17}, "structure": {"method": "A learned potential's quench, last relaxed in r²SCAN+rVV10 by our DFT code.", "cubic_cell_side_angstrom": 11.028, "positions_angstrom": {"B": [[10.87, 10.14, 3.48], [7.01, 1.28, 6.33], [8.41, 7.05, 6.65], [8.33, 2.58, 2.37], [5.66, 3.43, 6.9], [3.02, 8.56, 0.76], [5.79, 10.37, 5.54], [3.64, 2.54, 7.95], [1.22, 5.39, 4.05]], "O": [[4.32, 8.81, 0.23], [5.51, 8.61, 8.14], [10.93, 9.36, 10.65], [3.74, 7.15, 4.05], [10.63, 4.46, 6.89], [1.84, 10.65, 9.8], [10.56, 4.16, 2.34], [6.22, 10.69, 10.66], [3.17, 3.6, 8.72], [5.76, 4.19, 8.11], [9.14, 6.26, 2.72], [7.63, 5.94, 6.36], [8.0, 7.77, 7.74], [7.78, 10.03, 8.73], [9.51, 7.41, 5.92], [5.7, 4.44, 5.73], [0.22, 6.88, 1.29], [1.45, 10.36, 3.61], [4.98, 9.23, 5.8], [10.57, 8.78, 3.8], [2.14, 5.49, 3.04], [8.75, 10.52, 0.18], [2.38, 9.83, 1.29], [6.43, 6.39, 4.2], [2.18, 8.25, 10.58], [4.4, 2.71, 6.87], [5.24, 6.78, 6.48], [3.91, 10.01, 3.22], [6.23, 10.48, 4.26], [10.33, 2.33, 5.41], [3.27, 8.11, 7.25], [1.05, 4.19, 4.68], [8.59, 1.79, 3.42], [6.22, 9.33, 1.86], [6.05, 0.24, 6.49], [6.8, 2.54, 6.68], [10.6, 10.44, 2.09], [2.81, 1.04, 2.31], [4.96, 5.14, 10.56], [9.88, 6.02, 8.83], [1.66, 2.18, 10.3], [1.28, 6.37, 7.64], [2.83, 7.54, 1.71], [4.3, 5.63, 2.0], [3.87, 0.95, 10.95], [7.35, 5.61, 9.49], [0.98, 8.79, 8.51], [8.29, 2.12, 1.1], [0.74, 4.41, 9.29], [9.42, 4.63, 4.57], [2.56, 4.54, 0.14], [0.47, 6.44, 4.46], [9.14, 3.79, 10.16], [5.39, 0.81, 2.12], [3.28, 1.26, 8.38], [9.16, 8.31, 1.36], [6.77, 8.22, 10.33], [8.21, 0.83, 5.81], [6.6, 3.27, 10.49], [0.93, 8.44, 6.0], [8.12, 1.4, 9.63], [9.01, 6.13, 0.3], [8.07, 3.97, 2.57], [4.36, 3.12, 1.36], [10.27, 11.01, 4.4]], "P": [[4.76, 8.16, 6.87], [6.3, 5.82, 5.52], [1.25, 9.25, 9.95], [9.37, 4.71, 3.01], [9.8, 6.89, 1.4], [2.56, 10.54, 2.63], [3.29, 6.55, 2.8]], "Si": [[6.11, 4.55, 9.59], [8.07, 2.67, 10.63], [2.69, 1.01, 9.86], [0.14, 5.31, 8.13], [9.35, 1.22, 4.74], [7.07, 8.58, 8.75], [5.49, 10.38, 2.84], [9.9, 9.69, 0.9], [5.86, 9.21, 0.27], [4.06, 4.61, 0.76], [1.63, 7.89, 7.31], [2.04, 3.71, 9.89], [7.71, 10.95, 10.06], [10.82, 7.79, 5.01], [10.65, 3.88, 5.4], [8.88, 5.37, 9.92], [4.13, 1.54, 1.41]]}}, "density": {"method": "The volume that VASP's r²SCAN+rVV10 gave after the learned potential's quench.", "known_error": "It was 4% from the measured density (root mean square) in 45 oxide glasses and dense films.", "g_per_cm3": 2.27}, "thermal_conductivity": {"method": "Calculated by the harmonic theory of Allen and Feldman, in r²SCAN+rVV10 without spin, by our plane-wave PAW DFT code. That relaxed the cell's atoms again at its volume, to 0.003 eV/Å, and found its force constants by perturbation theory, at 500 eV and Γ. They were interpolated to 4×4×4 wavevectors, with the long-ranged forces of the Born charges. A mode's diffusivity sums its couplings to the others by the heat flux, and we gave that sum's delta function a Gaussian's standard deviation of 1.7 meV, which is four spacings of the lower half of the modes. The modes have Bose–Einstein statistics, and the structure is frozen at every temperature. Anharmonicity, the long free paths of sound waves, any electrons' heat and a film's interfaces are left out.", "known_error": "It usually reads low, and it failed its check on films. For about 55 bulk oxide glasses at room temperature, it gave a median 0.8 of the measured value, and 0.65 to 1.1 for eight in ten. About a quarter of those were measured as diffusivities, which we multiplied by our own heat capacities. For 19 oxide and nitride films the median was 0.8 too, but that range was 0.5 to 1.6, and it predicted the changes between one laboratory's films no better than assuming none. In–Zn and In–Ga–Zn oxides read 0.45 to 0.75, and no oxide of Hf or Zr could be checked. Other temperatures are nearly unchecked, and the cold values can be much lower still, as Si₃N₄'s was at 100 K.", "cautions": ["Some of these results are doubtful; see the notes after them."], "at_300_k_w_per_m_k": 0.873, "along_x_y_and_z_at_300_k_w_per_m_k": [0.847, 0.938, 0.834], "by_temperature_w_per_m_k": {"100 K": 0.453, "150 K": 0.615, "200 K": 0.728, "250 K": 0.81, "300 K": 0.873, "400 K": 0.962, "500 K": 1.02, "600 K": 1.06}, "notes_on_the_results": {"cautions": ["In this cell, some interpolated modes away from Γ are imaginary, and are left out."]}}, "dielectric_response": {"method": "Perturbation theory in r²SCAN+rVV10 by our DFT code, on a shifted 2×2×2 mesh, with the ions' part from the harmonic modes at Γ. One soft mode can dominate that part in a cell.", "known_error": "These weren't themselves checked against measurements. In 356 oxide cells both constants were a median 2% above those of a method in VASP, whose static constant erred by about 25% against measured oxides. That one was 1.6 to 1.8 times too high for five of nine films with much La or Zr, and only 0.4 to 0.6 of the four highest measured constants, those of Nb₂O₅, SrTa₂O₆, LaLuO₃ and a bismuth borate.", "electronic_dielectric_constant": 2.21, "static_dielectric_constant": 4.07, "mean_born_charges_e": {"B": 2.45, "O": -1.57, "P": 3.52, "Si": 3.26}}, "run_times": ["r²SCAN+rVV10 relaxation, perturbation theory with a field and Allen–Feldman sums in our DFT code (98 atoms): 351 s on 16 vCPUs (AMD EPYC)."]}